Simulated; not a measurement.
{"formula": "GaCrAsO6", "space_group": "P4_2nm", "property": "relaxed structure and formation energy", "method": {"name": "r²SCAN+U (U = 1 eV on Cr)", "program": "dft", "known_error": "On oxides and halides with a U in our tests, it missed measured formation enthalpies by 0.03 eV per atom and volumes by 1% on average. Its competing phases and elements may have used any of our builds. Put on one zero, their energies agreed within 0.13 meV per atom in nine of ten, but about one magnetic run in fifty ended in another state."}, "notes": ["A learned potential took the relaxation's first steps, and DFT finished it. No distortion of lower symmetry was looked for, except any that an order of spins or orbitals brings, so the crystal may be unstable against one.", "The hull is built from a list of measured and predicted phases of these elements, in the same method. Most of those were relaxed by a learned potential and then loosely by DFT, which in a few left the potential's cell as it was.", "The energies of the metals with a U, and of O₂, F₂ and Cl₂, each have a shift that is fitted to measured formation enthalpies.", "A label such as O1 counts that element's sites, in the structure's order.", "Our list of phases has no other structure of this formula, so none was compared.", "r²SCAN+U can choose the wrong magnetic order, or give one to a crystal that really has none."], "caution": "Some of these results are doubtful; see the notes after them.", "structure": {"cell": {"a": 4.417, "c": 8.721}, "sites": [["Ga", "2a", 0, 0, 0], ["Cr", "2a", 0, 0, 0.3307], ["As", "2a", 0, 0, 0.6647], ["O", "4c", 0.1882, 0.1882, 0.5043], ["O", "4c", 0.1957, 0.1957, 0.8239], ["O", "4c", 0.206, 0.206, 0.1684]], "relaxed_in": "r²SCAN+U (U = 1 eV on Cr)", "before_relaxation": {"source": "a calculated one from the Alexandria database", "space_group": "P4_2nm", "cell": {"a": 4.491, "c": 8.859}, "sites": [["Ga", "2a", 0, 0, 0], ["Cr", "2a", 0, 0, 0.3309], ["As", "2a", 0, 0, 0.665], ["O", "4c", 0.188, 0.188, 0.5044], ["O", "4c", 0.1945, 0.1945, 0.8245], ["O", "4c", 0.205, 0.205, 0.1682]]}}, "values": {"formation_energy_eV_per_atom": -1.822, "energy_above_hull_meV_per_atom": 36, "band_gap_eV": 0.38, "gap_is_direct": false, "least_direct_gap_eV": 0.45, "density_g_per_cm3": 5.71, "volume_Å3_per_atom": 9.45, "magnetic_order": "ferromagnetic", "kind_of_order_is_decided_in_this_method": true, "net_moment_μB_per_formula_unit": 2.0, "dimensions_of_bonding": 3, "is_polar": true, "nearest_neighbours_Å": {"As–O": 1.83, "Cr–O": 1.9, "Ga–O": 1.95}, "neighbours": {"Ga": "6 O (4 at 1.95 and 2 at 1.96 Å) [GaO₆ octahedron, angles 77 to 100°]", "Cr": "6 O (2 at 1.90, 2 at 1.91 and 2 at 1.92 Å) [CrO₆ octahedron, angles 76 to 100°]", "As": "6 O (2 at 1.83, 2 at 1.84 and 2 at 1.85 Å) [AsO₆ octahedron, angles 80 to 99°]", "O1": "1 As at 1.83 Å, 1 Cr at 1.92 Å and 1 Ga at 1.95 Å", "O2": "1 As at 1.85 Å, 1 Cr at 1.90 Å and 1 Ga at 1.96 Å", "O3": "1 As at 1.84 Å, 1 Cr at 1.91 Å and 1 Ga at 1.95 Å"}, "shortest_distances_of_other_pairs_Å": {"Ga–Cr": 2.88}, "lowest_mixture_of_other_formulas": [{"formula": "GaAsO4", "space_group": "P3_121", "share_of_atoms": 0.667, "formation_energy_eV_per_atom": -1.748, "structure_is_from": "the Materials Project"}, {"formula": "CrO2", "space_group": "P4_2/mnm", "share_of_atoms": 0.333, "formation_energy_eV_per_atom": -2.077, "structure_is_from": "the Materials Project"}], "energy_above_that_mixture_meV_per_atom": 36}, "notes_on_the_results": {"notes": ["Through its 6 O, Ga shares edges with 1 Cr and 1 As, and corners with 4 Cr and 4 As. Through its 6 O, Cr shares edges with 1 Ga and 1 As, and corners with 4 Ga and 4 As. Through its 6 O, As shares edges with 1 Ga and 1 Cr, and corners with 4 Ga and 4 Cr.", "The formation energy is relative to α-Ga, Cr's fitted energy, black As (not its usual form) and O₂'s fitted energy.", "Occupations of the d shells' natural orbitals, out of 1 for each spin, with U = 1 eV on Cr: Cr, majority 0.98, 0.97, 0.40, 0.38 × 2 and minority 0.32, 0.31, 0.20, 0.15, 0.08.", "The electrons with a U may settle in several states, and this is the lowest that a search found in this cell.", "The band gap is indirect, from Z to a point near k = (0.22, 0, 0). Both edges of the gap belong to the majority spin. The least direct gap within one spin lies at a point near k = (0, 0, 0.42). Here k is in the reciprocal axes of the conventional cell.", "In our tests on oxides of tetravalent or pentavalent Cr, so narrow a gap in r²SCAN with a U was typically a quarter of HSE06's. So it may be several times too narrow, though the only one that we could set against measurement was too wide."]}, "run_times": {"relaxation_and_ground_state": ["The learned potential PET-OMat, first guess at the structure, which DFT may not use (18 atoms): 9 s on 4 vCPUs (AMD EPYC).", "r²SCAN+U single point, 16 runs (18 atoms): from 10 s (100 k-points, light settings) to 44 s (216 k-points, spin-polarised) on 4 vCPUs (AMD EPYC), summing to 6.4 min.", "r²SCAN+U single point, 13 runs (spin-polarised): from 13 s (36 atoms, 75 k-points, light settings) to 55 s (36 atoms, 64 k-points, light settings) on 16 vCPUs (AMD EPYC), summing to 5.7 min.", "r²SCAN+U search for the lowest filling of the orbitals, 2 runs (18 atoms, 18 k-points, spin-polarised, light settings): 14 to 49 s each on 4 vCPUs (AMD EPYC).", "r²SCAN+U relaxation (18 atoms, 100 k-points, spin-polarised, 6 steps): 18 s on 16 vCPUs (AMD EPYC).", "r²SCAN+U single point with band energies, 3 runs (18 atoms, 288 k-points, spin-polarised): from 16 s (bands at 6 k-points) to 28 s (bands at 92 k-points) on 16 vCPUs (AMD EPYC), summing to 62 s.", "Together these used 2.4 vCPU-hours."]}}